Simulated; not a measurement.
{"formula": "Sr2FeAl3O8", "space_group": "P2_1", "property": "dielectric response", "method": {"name": "r²SCAN+U (U = 2.5 eV on Fe) finite displacements for the vibrations and the Born charges, by forces and Berry phases, and HSE06 perturbation theory for the electronic permittivity, at 0 K, in its magnetic order", "program": "dft", "known_error": "In our tests of this method on magnetic insulators in which HSE06 gave a value, most of them with a U, the electronic permittivity was typically 5% from the measured one (12 crystals, whose mean errors reached 10%), and the static one typically 7% (15, many measured at room temperature, whose mean errors reached 21%)."}, "notes": ["Perturbation theory here doesn't take r²SCAN with spin, so the electronic permittivity is HSE06's, on the same structure.", "The indices and the reflectance, at normal incidence, hold well below the gap and above the vibrations, and the polarisability is by Clausius and Mossotti's relation. A single permittivity is a mean over directions, and the single index and the reflectance follow from the mean electronic permittivity. The principal indices are listed lowest first, and the birefringence is their spread.", "Tensors have x along a and y in the plane of a and b, and a Born tensor is that of the atom at its site's listed position, with a row for each direction of the field. An element's sites are numbered in the structure's order.", "The listed frequencies are harmonic, at Γ and transverse, with each degenerate set given once. Stability away from Γ wasn't calculated.", "The static permittivity is for a cell that keeps its shape, so it leaves out any part from a piezoelectric strain.", "The remaining notes are on the crystal's structure and ground state.", "In our tests on oxides, the gap in r²SCAN with a U missed measured ones by 0.5 eV on average, and was about as often too wide as too narrow.", "r²SCAN+U can choose the wrong magnetic order, or give one to a crystal that really has none."], "caution": "The crystal's structure or ground state is in some doubt; see the notes after the results.", "values": {"static_permittivity": 8.94, "electronic_permittivity": 2.89, "ionic_permittivity": 6.05, "refractive_index": 1.7, "principal_refractive_indices": [1.691, 1.698, 1.714], "birefringence": 0.023, "reflectance_below_the_gap": 0.067, "electronic_polarisability_Å3_per_formula_unit": 18.2, "static_permittivity_tensor": [[8.94, 0, -1.39], [0, 8.98, 0], [-1.39, 0, 8.9]], "electronic_permittivity_tensor": [[2.93, 0, 0.02], [0, 2.88, 0], [0.02, 0, 2.86]], "born_charges_e": [{"site": "Sr1", "mean": 2.4, "tensor": [[2.45, -0.12, 0], [-0.05, 2.36, -0.12], [0.07, -0.04, 2.38]]}, {"site": "Sr2", "mean": 2.54, "tensor": [[2.51, -0.17, 0.12], [0.03, 2.42, 0.16], [0.17, 0.08, 2.69]]}, {"site": "Fe", "mean": 2.54, "tensor": [[2.83, 0.06, 0.02], [-0.02, 2.5, 0.11], [0.05, 0.14, 2.27]]}, {"site": "Al1", "mean": 2.62, "tensor": [[2.77, 0.36, 0.09], [-0.25, 2.57, -0.28], [-0.05, -0.02, 2.53]]}, {"site": "Al2", "mean": 2.57, "tensor": [[2.52, -0.12, -0.07], [0.08, 2.68, -0.03], [-0.01, -0.1, 2.52]]}, {"site": "Al3", "mean": 2.63, "tensor": [[2.49, -0.04, 0.08], [-0.04, 2.62, 0.15], [-0.13, -0.16, 2.79]]}, {"site": "O1", "mean": -1.9, "tensor": [[-2.07, 0.21, 0.13], [0.23, -1.9, -0.33], [0.19, -0.38, -1.73]]}, {"site": "O2", "mean": -1.93, "tensor": [[-1.86, 0.28, -0.21], [0.23, -2.34, 0.39], [-0.22, 0.48, -1.6]]}, {"site": "O3", "mean": -1.92, "tensor": [[-1.97, -0.42, -0.4], [-0.55, -2.12, -0.03], [-0.35, 0, -1.66]]}, {"site": "O4", "mean": -1.96, "tensor": [[-1.56, -0.15, 0.07], [-0.13, -1.78, 0.21], [0.07, 0.04, -2.54]]}, {"site": "O5", "mean": -1.94, "tensor": [[-1.75, 0.1, -0.26], [0.26, -2.23, -0.29], [-0.23, -0.35, -1.83]]}, {"site": "O6", "mean": -1.86, "tensor": [[-1.65, -0.18, 0.06], [-0.16, -1.29, -0.1], [0.1, -0.1, -2.64]]}, {"site": "O7", "mean": -1.92, "tensor": [[-2.58, -0.32, 0.55], [-0.24, -1.61, 0.21], [0.55, 0.19, -1.58]]}, {"site": "O8", "mean": -1.88, "tensor": [[-2.14, 0.19, -0.19], [0.18, -1.89, 0.14], [-0.21, 0.23, -1.6]]}], "infrared_active_frequencies_cm-1": [69, 76, 87, 99, 99, 101, 107, 111, 116, 123, 128, 131, 135, 135, 148, 151, 164, 165, 180, 180, 190, 203, 212, 213, 220, 226, 228, 241, 248, 259, 271, 274, 285, 288, 313, 318, 323, 344, 352, 356, 357, 375, 375, 387, 388, 404, 411, 411, 430, 459, 460, 481, 496, 529, 536, 565, 568, 583, 589, 602, 604, 635, 663, 670, 679, 723, 724, 743, 756, 769, 779, 788, 788, 812, 815, 827, 845, 849, 859, 864, 870], "permittivity_that_each_adds": [0.38, 0.21, 0.05, 0.57, 0.26, 0.3, 0.02, 0.04, 0.08, 0.22, 0.1, 0.08, 0.18, 0.05, 0.3, 0.19, 0.08, 0.09, 0.5, 0.04, 0.03, 0.08, 0.05, 0.01, 0.01, 0.1, 0.0, 0.01, 0.02, 0.02, 0.03, 0.01, 0.0, 0.0, 0.0, 0.0, 0.01, 0.01, 0.06, 0.14, 0.07, 0.12, 0.0, 0.1, 0.15, 0.01, 0.02, 0.0, 0.12, 0.02, 0.01, 0.0, 0.0, 0.01, 0.04, 0.04, 0.0, 0.07, 0.07, 0.08, 0.01, 0.01, 0.06, 0.01, 0.04, 0.1, 0.02, 0.04, 0.16, 0.03, 0.06, 0.02, 0.07, 0.06, 0.04, 0.02, 0.0, 0.0, 0.0, 0.0, 0.02], "other_optical_frequencies_cm-1": [], "highest_polar_longitudinal_frequency_cm-1": 904}, "structure": {"cell": {"a": 5.251, "b": 8.865, "c": 8.473, "beta": 93.91}, "sites": [["Sr", "2a", 0.194, 0, 0.0315], ["Sr", "2a", 0.2528, 0.0095, 0.4869], ["Fe", "2a", 0.2941, 0.3362, 0.8093], ["Al", "2a", 0.1934, 0.6746, 0.3257], ["Al", "2a", 0.2166, 0.6808, 0.7104], ["Al", "2a", 0.2759, 0.3485, 0.205], ["O", "2a", 0.0503, 0.8009, 0.8318], ["O", "2a", 0.0933, 0.4981, 0.7323], ["O", "2a", 0.0995, 0.1588, 0.7888], ["O", "2a", 0.1118, 0.7296, 0.5155], ["O", "2a", 0.3414, 0.4977, 0.3378], ["O", "2a", 0.365, 0.4044, 0.0172], ["O", "2a", 0.3834, 0.8247, 0.268], ["O", "2a", 0.4471, 0.1833, 0.2643]], "relaxed_in": "r²SCAN+U (U = 2.5 eV on Fe)", "starting_structure": "a calculated one from the Materials Project"}, "ground_state": {"method": "r²SCAN+U", "program": "dft", "energy_above_hull_meV_per_atom": 22, "magnetic_order": "antiferromagnetic", "kind_of_order_is_decided_in_this_method": false}, "notes_on_the_results": {"notes": ["Of the 6.05 that the ions add to the mean permittivity, 0.57 comes from the vibration at 99 cm⁻¹ (kinetic energy 71% Sr and 21% O) and 0.50 from that at 180 cm⁻¹ (47% Sr, 26% O and 18% Fe). The lowest vibration that adds 0.1 or more is at 69 cm⁻¹ (55% Sr and 32% O), and adds 0.38. The polar vibrations' mean frequency, weighted by what each adds and taken over inverse squares, is 132 cm⁻¹.", "The lowest optical vibration's kinetic energy is 55% Sr and 32% O, and the highest one's 79% O and 20% Al.", "For comparison, the crystal was relaxed again and calculated wholly in PBEsol, with a U of 3.5 eV on Fe. Its volume there is 0.8% smaller. Its gap on the k-mesh is then 2.93 eV. That gives a mean electronic permittivity of 3.27 and a static one of 9.76, with the lowest vibration at 67 cm⁻¹. That relaxation, and any run in PBEsol with phonons or Berry phases, count in this record's times, but not in its values.", "The remaining notes are on the crystal's structure and ground state.", "The magnetic order is undecided, since the lowest states are too close to rank with confidence.", "The gap depends on the order: in r²SCAN+U and on the same k-points, another state, with a net moment of 5.0 μB per formula unit, has a gap that is 0.11 eV narrower."]}, "run_times": {"this_property": ["r²SCAN+U finite-difference Γ-point phonons with their ground state (28 atoms, 24 k-points, spin-polarised): 20 min on 16 vCPUs (AMD EPYC).", "r²SCAN+U single point with Berry-phase polarisation, 85 runs (28 atoms, 45 k-points, spin-polarised): 39 s to 4.4 min each on 4 vCPUs, summing to 2.0 h.", "HSE06 single point (28 atoms, 12 k-points, spin-polarised): 78 s on 16 vCPUs (AMD EPYC).", "HSE06 DFPT permittivity and Born charges with their ground state (28 atoms, 12 k-points, further k-points of its own for the field's response, spin-polarised): 12 min on 32 vCPUs (Intel Xeon).", "PBEsol+U single point, 2 runs (28 atoms, spin-polarised): 27 s (24 k-points) and 2.1 min (108 k-points) on 4 vCPUs (Intel Xeon 6975P-C).", "PBEsol+U relaxation (28 atoms, 24 k-points, spin-polarised, 5 steps): 87 s on 4 vCPUs (Intel Xeon Platinum 8375C).", "PBEsol+U single point with band energies (28 atoms, 108 k-points, bands at 101 k-points, spin-polarised): 3.5 min on 4 vCPUs (AMD EPYC 9R45).", "PBEsol+U single point with band energies (28 atoms, 108 k-points, bands at 69 k-points, spin-polarised): 72 s on 16 vCPUs (AMD EPYC).", "PBEsol+U DFPT Γ-point phonons, permittivity and Born charges with their ground state (28 atoms, 45 k-points, further k-points of its own for the field's response, spin-polarised): 14 s on one H100 GPU.", "Together these used 21 vCPU-hours and 14 s of an H100."]}}